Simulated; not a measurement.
{"formula": "ZrZn2", "space_group": "Fd-3m", "property": "relaxed structure and ground state", "method": {"name": "B3LYP", "program": "dft", "in_general": "The crystal is relaxed with density functional theory in a plane-wave PAW code, using B3LYP, a hybrid functional that was fitted to molecules, with a fifth of exact exchange, with spin. DFT starts from a learned potential's guess (PET-MAD or PET-OMat) where that lies near the starting structure, and from the starting structure too where the guess goes far. A few collinear magnetic orders are tried wherever a moment survives, and the relaxation keeps the starting symmetry unless such an order lowers it. All this is at 0 K, for perfectly ordered crystals, without zero-point energy, spin–orbit coupling, a Hubbard U or long-range dispersion forces. Here r²SCAN relaxes each crystal first and searches its magnetic orders. B3LYP then relaxes it again on a coarser k-mesh, and its energy is corrected to the usual mesh by the change that r²SCAN shows between the two. In HSE06, where we tested it, that leaves an error of about 2 meV per atom in an insulator, and up to 20 in a metal. Where both functionals give a crystal no moments and a gap of over 0.15 eV, and r²SCAN shows that the coarser mesh displaces its structure, that is corrected in the same way.", "caveats": ["In a magnetic alloy or element, B3LYP has several states of the d orbitals, and one of lower symmetry may lie below this one. In our tests in HSE06 one did in four of eight such metals, by 0.04 to 0.21 eV per atom."]}, "notes": ["In a magnetic alloy or element, B3LYP has several states of the d orbitals, and one of lower symmetry may lie below this one. In our tests in HSE06 one did in four of eight such metals, by 0.04 to 0.21 eV per atom.", "B3LYP began from r²SCAN's result, and ran on a coarser k-mesh. Its energy is corrected to the usual mesh by the change that r²SCAN shows between the two, which in a metal leaves it uncertain by 5 to 20 meV per atom."], "structure": {"origin_choice": 2, "cell": {"a": 7.478}, "sites": [["Zr", "8a", 0.125, 0.125, 0.125], ["Zn", "16d", 0.5, 0.5, 0.5]], "relaxed_in": "B3LYP", "starting_structure": "a measured one from the Crystallography Open Database", "before_relaxation": {"space_group": "Fd-3m", "origin_choice": 2, "cell": {"a": 7.397}, "sites": [["Zr", "8a", 0.125, 0.125, 0.125], ["Zn", "16d", 0.5, 0.5, 0.5]]}}, "values": {"volume_Å3_per_atom": 17.43, "density_g_per_cm3": 7.05, "formation_energy_eV_per_atom": -0.268, "band_gap_eV": 0.0, "magnetic_order": "ferromagnetic", "net_spin_moment_μB_per_formula_unit": 0.97, "largest_atomic_spin_moment_μB": 0.65}, "measured": ["Measured at an unlisted temperature: a = 7.397 Å (Schreurs et al., Materials Research Bulletin 24, 1141, 1989; COD 1540924). The relaxed volume is 3.3% larger."], "notes_on_the_results": {"notes": ["Relaxed ZrZn₂: space group Fd-3m, 6 atoms in the primitive cell, 17.43 Å³ per atom, 7.05 g/cm³", "Neighbours: Zr has 12 Zn at 3.10 Å and 4 Zr at 3.24 Å. Zn has 6 Zn at 2.64 Å and 6 Zr at 3.10 Å [icosahedron].", "Formation energy: −0.268 eV per atom, from hcp Zr (space group P6_3/mmc) and hcp Zn (space group P6_3/mmc).", "Magnetism: ferromagnetic, with a net moment of 0.97 μB per formula unit (μ₀M = 0.216 T). The moments within atomic spheres, whose radii are about 0.4 of each atom's shortest bond and so grow with it, are Zr 0.65 μB. This order is the lowest that a search in r²SCAN found from seven collinear starts. In r²SCAN itself, the best order with opposed spins lies 51 meV per Zr above parallel spins.", "r²SCAN had relaxed the crystal to 16.57 Å³ per atom.", "Band gap (B3LYP): none, so it is a metal."]}, "run_times": {"this_calculation": ["r²SCAN single point, 11 runs: from 4 s (6 atoms, 7×7×7 k-mesh, light settings) to 11 s (12 atoms, 256 k-points, spin-polarised, light settings) on 4 vCPUs (AMD EPYC), summing to 71 s.", "r²SCAN single point, 4 runs (spin-polarised): from 7 s (12 atoms, 216 k-points, light settings) to 24 s (12 atoms, 500 k-points) on 16 vCPUs, summing to 54 s.", "r²SCAN relaxation (6 atoms, 7×7×7 k-mesh, spin-polarised, 4 steps): 7 s on 4 vCPUs (AMD EPYC).", "r²SCAN relaxation (12 atoms, 196 k-points, spin-polarised, 5 steps): 9 s on 16 vCPUs (Intel Xeon).", "r²SCAN single point (6 atoms, 7×7×7 k-mesh, spin-polarised, light settings): 13 s on 4 vCPUs (AMD EPYC).", "B3LYP single point, 2 runs (spin-polarised): 35 s (6 atoms, 128 k-points) and 5.6 min (12 atoms, 64 k-points) on 16 vCPUs.", "B3LYP relaxation, 2 runs (spin-polarised): 2.0 min (6 atoms, 128 k-points, 5 steps) and 25 min (12 atoms, 64 k-points, 10 steps) on 16 vCPUs (Intel Xeon).", "Together these used 9.2 vCPU-hours."]}}